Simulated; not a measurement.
{"formula": "SrZnPu2N4", "space_group": "Cmcm", "property": "Bader charges", "method": {"name": "r²SCAN, with Bader's analysis of the density", "program": "our DFT code", "known_error": "In our tests on over 100 crystals, our DFT code's and VASP's mean charges of an element differed by 0.01 e in the median, and by about 0.3 e at most, in perchlorates, where our DFT code's match a calculation with all the electrons."}, "notes": ["A Bader charge is not an oxidation state: in a salt it's usually smaller, and in an alloy it also counts how the atoms share the space.", "Our own script averages the atoms' charges, and gives any maximum of the density on a bond between two like atoms of a non-metal or metalloid to those atoms.", "The remaining notes are on the crystal's structure and ground state.", "A partly filled 5f shell has several states in r²SCAN, and a calculation can end in one that is up to 0.1 eV per atom above the lowest, with another gap and another ranking of the magnetic orders.", "r²SCAN puts the filled 5f levels of plutonium too high and the empty ones too low, so the real gap may be much wider than r²SCAN's. Spin–orbit coupling, which is left out, splits the 5f bands of plutonium, and may change the band gap markedly.", "r²SCAN can choose the wrong magnetic order, or give one to a crystal that really has none."], "caution": "The crystal's structure or ground state is in some doubt; see the notes after the results.", "structure": {"cell": {"a": 3.536, "b": 11.629, "c": 11.694}, "sites": [["Sr", "4c", 0, 0.0994, 0.25], ["Zn", "4c", 0, 0.8325, 0.25], ["Pu", "8f", 0, 0.3688, 0.0534], ["N", "4a", 0, 0, 0], ["N", "4c", 0, 0.4289, 0.25], ["N", "8f", 0, 0.2559, 0.6058]], "relaxed_in": "r²SCAN", "starting_structure": "a calculated one from the Alexandria database"}, "values": {"mean_charges_e": {"Sr": 1.5, "Zn": 0.92, "Pu": 2.0, "N": -1.6}, "mean_basin_volumes_Å3": {"Sr": 17.8, "Zn": 10.3, "Pu": 16.8, "N": 14.7}}, "ground_state": {"method": "r²SCAN", "program": "our DFT code", "energy_above_hull_meV_per_atom": null, "magnetic_order": "ferromagnetic"}, "notes_on_the_results": {"notes": ["The remaining notes are on the crystal's structure and ground state.", "The ground state's moments on plutonium are the spins alone, without the orbital moments that spin–orbit coupling brings. The real moments on plutonium, and their order, may be quite different, or they may vanish.", "An order of the f orbitals shifts atoms by up to 0.04 Å, which is averaged out in the structure that is given.", "The f electrons can settle in several states here, and a plain start needn't reach the lowest. So after a first relaxation and search of the magnetic orders, our DFT code searched for it, on coarse settings and with no symmetry imposed. The r²SCAN structure and order were then found again, starting from that search's orbitals, which may have less symmetry than the structure that is given. A lower state may still exist, as in a larger cell. The crystal isn't compared with competing phases, since their orbitals weren't searched in that way. The ground state wasn't run with spin–orbit coupling, since such a run can't be started from chosen orbitals here."]}, "run_times": {"this_property": ["Our DFT code, r²SCAN single point with Bader charges (16 atoms, 192 k-points, spin-polarised): 7.9 min on 4 vCPUs (Intel Xeon)."]}}